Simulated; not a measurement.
{"formula": "Ca5RhPd2", "space_group": "Pbam", "property": "Bader charges", "method": {"name": "r²SCAN, with Bader's analysis of the density", "program": "our DFT code", "known_error": "In our tests on over 100 crystals, our DFT code's and VASP's mean charges of an element differed by 0.01 e in the median, and by about 0.3 e at most, in perchlorates, where our DFT code's match a calculation with all the electrons."}, "notes": ["A Bader charge is not an oxidation state: in a salt it's usually smaller, and in an alloy it also counts how the atoms share the space.", "Our own script averages the atoms' charges, and gives any maximum of the density on a bond between two like atoms of a non-metal or metalloid to those atoms.", "Electrons between the atoms, as in an electride, count as an atom's unless the density has a maximum there."], "structure": {"cell": {"a": 7.584, "b": 12.112, "c": 4.474}, "sites": [["Ca", "2a", 0, 0, 0], ["Ca", "4g", 0.1572, 0.2954, 0], ["Ca", "4h", 0.1784, 0.584, 0.5], ["Rh", "2c", 0, 0.5, 0], ["Pd", "4h", 0.0591, 0.8373, 0.5]], "relaxed_in": "r²SCAN", "starting_structure": "a calculated one from the Alexandria database"}, "values": {"mean_charges_e": {"Ca": 1.26, "Rh": -2.46, "Pd": -1.91}, "mean_basin_volumes_Å3": {"Ca": 15.8, "Rh": 44.1, "Pd": 41.2}}, "ground_state": {"method": "r²SCAN", "program": "our DFT code", "energy_above_hull_meV_per_atom": 60, "magnetic_order": "none"}, "run_times": {"this_property": ["Our DFT code, r²SCAN single point with Bader charges (16 atoms, 240 k-points): 28 s on 16 vCPUs (Intel Xeon)."]}}